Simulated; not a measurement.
{"formula": "La6Sn3O2", "space_group": "I4/mmm", "property": "phonon-limited electrical resistivity", "method": {"name": "Harmonic phonons and their coupling to the electrons by linear response in PBEsol, with spin–orbit coupling, and then the Boltzmann equation, whose result our own script scales to the converged plasma energy", "program": "dft", "known_error": "In our tests on 16 heavy metals it gave 0.6 to 1.3 times the measured resistivities, and typically 0.85 times."}, "notes": ["The mesh of phonons stands for a supercell 15 Å wide. The electrons' smearing of 0.4 eV, with which the phonons were calculated, can hide a weak charge-density wave. For the sums over the Fermi surface, the phonons and their coupling were interpolated onto a much denser mesh.", "The resistivity that is given without an axis is the inverse of the conductivity's mean over directions, the mean free path is a mean too, and the plasma energy a root mean square.", "In our tests on 19 superconductors, which were without spin–orbit coupling, λ in PBEsol missed the value inferred from experiment by a factor of 1.4 on average.", "It's in PBEsol since we don't run r²SCAN's linear response with spin–orbit coupling."], "caution": "Some of these results are doubtful; see the notes after them.", "values": {"resistivity_300K_microohm_cm": 78, "resistivity_by_axis_300K_microohm_cm": {"a": 57, "c": 300}, "resistivity_rise_300K_percent_per_K": 0.36, "resistivity_77K_microohm_cm": 14, "resistivity_of_8nm_wire_along_best_of_three_axes_300K_microohm_cm": 79, "current_weighted_mean_free_path_300K_nm": 5.3, "drude_lifetime_300K_fs": 14, "electronic_thermal_conductivity_by_wiedemann_franz_300K_W_per_m_K": 9.4, "plasma_energy_eV": 2.1, "plasma_energy_by_axis_eV": {"a": 2.5, "c": 1.1}, "root_mean_square_fermi_speed_1e6_m_per_s": 0.31, "states_of_both_spins_at_fermi_level_per_eV_per_atom": 0.49, "electron_phonon_coupling_lambda": 0.3, "transport_electron_phonon_coupling": 0.29, "phonon_energy_below_which_half_of_the_transport_coupling_lies_meV": 12, "phonon_energy_below_which_half_of_the_resistivity_at_77K_lies_meV": 11}, "structure": {"cell": {"a": 4.927, "c": 26.526}, "sites": [["La", "4e", 0, 0, 0.3046], ["La", "8g", 0, 0.5, 0.0818], ["Sn", "2a", 0, 0, 0], ["Sn", "4e", 0, 0, 0.1764], ["O", "4e", 0, 0, 0.3963]], "relaxed_in": "r²SCAN", "starting_structure": "a calculated one from the Alexandria database"}, "ground_state": {"method": "r²SCAN", "program": "dft", "energy_above_hull_meV_per_atom": 28, "magnetic_order": "none"}, "notes_on_the_results": {"notes": ["The values aren't for the structure given, but for the one to which it relaxes again in PBEsol without spin–orbit coupling, where its volume is 4.0% smaller.", "In μΩ cm, the resistivity is 1207 times the transport coupling, λ_tr, over the square of the plasma energy in eV, times 0.97 for how fully 300 K excites the phonons, and times 1.02 for the rest: the current favours the states that scatter least, and the bands change within kT of the Fermi level. The rise with temperature and the value at 77 K are by Ziman's formula, which at 77 K lay 10 to 80% above the full Boltzmann equation in our tests.", "The wire is a square one along a, the best of three directions at right angles, whose walls scatter every electron diffusely. Wires in other directions may differ: in our two tests on cubic metals, they gave up to 7% more in NiAl, and about twice as much in ReO₃.", "The mean free path isn't scaled to the converged plasma energy, and its convergence with the mesh for the Fermi surface wasn't checked. With an eighth of the points on the mesh for the Fermi surface, the resistivity comes out 1% lower, and the wire's differs by 2%. The full mesh's density of states is within 3% of the converged one. The phonons' own mesh wasn't refined. The phonons were calculated directly at none of the wavevectors that would double the primitive cell, so an instability there could be missed."]}, "run_times": {"this_property": ["PBEsol single point, 2 runs (11 atoms): 10 s (49 k-points) and 29 s (288 k-points) on 4 vCPUs (Intel Xeon).", "PBEsol relaxation (11 atoms, 128 k-points, 5 steps): 27 s on 4 vCPUs (Intel Xeon).", "PBEsol+SOC DFPT electron–phonon coupling with its ground state, Boltzmann resistivity and Eliashberg equations (11 atoms, 72 k-points, 9-point q-mesh, 1,944-point fine k- and q-mesh): 1.9 h on 60 vCPUs (Intel Xeon).", "Together these used 112 vCPU-hours."]}}